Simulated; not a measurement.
{"material": "amorphous La₅₄Y₂₄Al₂₂ oxynitride with 48% N", "nominal_atomic_percent": {"Al": 9.96, "La": 24.44, "N": 26.28, "O": 28.47, "Y": 10.86}, "how_its_cells_were_made": "The learned potential PET-MAD-S 1.6 cooled 6 melts of about 98 atoms (starting temperature 3700 to 4400 K) at 80 to 270 K/ps, with its pressure corrected to DFT's, to 45% of their starting temperature, and then to 300 K in a few ps. VASP, in r²SCAN+rVV10 without spin, then relaxed each glass's atoms and volume at 0 K. Springs kept the hot anions from pairing. So fast a quench leaves more disorder than a real glass has, and the composition may really crystallise or unmix.", "cells": 6, "density": {"method": "The volume that VASP's r²SCAN+rVV10 gave after the learned potential's quench.", "known_error": "It was 4% from the measured density (root mean square) in 45 oxide glasses and dense films.", "g_per_cm3": 5.49}, "thermal_conductivity": {"method": "Calculated by the harmonic theory of Allen and Feldman, in r²SCAN+rVV10 without spin, by our plane-wave PAW DFT code. That relaxed each cell's atoms again at its volume, to 0.003 eV/Å, and found its force constants by perturbation theory, at 500 eV and Γ. They were interpolated to 4×4×4 wavevectors, with the long-ranged forces of the Born charges. A mode's diffusivity sums its couplings to the others by the heat flux, and we gave that sum's delta function a Gaussian's standard deviation of 0.87 to 1 meV, which is four spacings of the lower half of the modes. The modes have Bose–Einstein statistics, and the structure is frozen at every temperature. Anharmonicity, the long free paths of sound waves, any electrons' heat and a film's interfaces are left out.", "known_error": "It usually reads low, and it failed its check on films. For about 55 bulk oxide glasses at room temperature, it gave a median 0.8 of the measured value, and 0.65 to 1.1 for eight in ten. About a quarter of those were measured as diffusivities, which we multiplied by our own heat capacities. For 19 oxide and nitride films the median was 0.8 too, but that range was 0.5 to 1.6, and it predicted the changes between one laboratory's films no better than assuming none. In–Zn and In–Ga–Zn oxides read 0.45 to 0.75, and no oxide of Hf or Zr could be checked. Other temperatures are nearly unchecked, and the cold values can be much lower still, as Si₃N₄'s was at 100 K.", "numerical_tests": "In tests on three to fourteen oxide cells each, other k-points, a higher cutoff or HSE06 moved the value at 300 K by under 2%. Twice the atoms moved Al₂O₃'s by 2%, and SiO₂'s by −1 ± 8%. VASP's force constants, with our own sum, agreed within 3% in two cells.", "cautions": ["Some of these results are doubtful; see the notes after them."], "at_300_k_w_per_m_k": 0.705, "its_standard_error_over_the_cells": 0.01, "by_cell_at_300_k_w_per_m_k": {"1": 0.668, "2": 0.706, "3": 0.749, "4": 0.689, "5": 0.72, "6": 0.697}, "thermal_diffusivity_at_300_k_mm2_per_s": 0.349, "by_temperature_w_per_m_k": {"100 K": 0.39, "150 K": 0.518, "200 K": 0.606, "250 K": 0.665, "300 K": 0.705, "400 K": 0.752, "500 K": 0.778, "600 K": 0.793}, "notes_on_the_results": {"cautions": ["In cell 5, the Bragg reflections are near or over our limit for a glass, so there may be some crystalline order.", "In cells 5 and 6, some interpolated modes away from Γ are imaginary, and are left out."]}}, "minimum_thermal_conductivity": {"method": "Cahill and Pohl's formula, for comparison, with the speeds of sound from Voigt's averages of VASP's r²SCAN+rVV10 elastic constants. For those a learned potential proposed how the ions follow a strain.", "known_error": "For about 75 oxides and nitrides, the value at 300 K was a median 1.0 times the measured one, and 0.7 to 1.6 for eight in ten. Such cells' Young's moduli average about a fifth under the measured ones, so the speeds are probably a tenth low.", "longitudinal_and_transverse_speeds_km_per_s": [4.7, 2.36], "at_300_k_w_per_m_k": 0.74, "at_high_temperature_w_per_m_k": 0.81}, "thermodynamics": {"method": "Our harmonic sums over the same r²SCAN+rVV10 modes of our DFT code, at constant volume.", "known_error": "They weren't checked against measurements. They leave out anharmonicity, expansion, the glass transition and the configurational entropy.", "heat_capacity_j_per_g_k": {"100 K": 0.176, "150 K": 0.25, "200 K": 0.304, "250 K": 0.341, "300 K": 0.368, "400 K": 0.401, "500 K": 0.419, "600 K": 0.43}, "vibrational_entropy_at_300_k_j_per_k_and_mole_of_atoms": 23.6, "zero_point_energy_mev_per_atom": 58.5}, "vibrations": {"method": "Our sums over the same harmonic r²SCAN+rVV10 modes and Allen–Feldman diffusivities of our DFT code, with the cells pooled. A participation ratio is 1 where all atoms share a mode's energy equally.", "known_error": "They weren't checked against measurements. In four cells of various glasses, VASP's wavenumbers agreed within about 5 cm⁻¹ (root mean square). So small a cell describes the lowest band poorly, and overstates a localised mode's participation ratio.", "columns": ["per cent of the modes", "their mean diffusivity in mm²/s", "per cent of the conductivity at 300 K", "their mean participation ratio at Γ", "per cent of the infrared intensity at Γ, by the Born charges of every cell"], "by_wavenumber_per_cm": {"0 to 50": [3.0, 0.736, 7.8, 0.18, 0.2], "50 to 100": [10.6, 0.485, 18.2, 0.24, 1.4], "100 to 150": [12.1, 0.397, 16.6, 0.29, 3.3], "150 to 200": [10.1, 0.318, 10.7, 0.34, 6.9], "200 to 250": [9.0, 0.269, 7.8, 0.36, 13.1], "250 to 300": [8.7, 0.283, 7.6, 0.36, 14.3], "300 to 350": [8.4, 0.303, 7.4, 0.32, 11.9], "350 to 400": [7.6, 0.32, 6.6, 0.32, 10.1], "400 to 450": [6.2, 0.34, 5.4, 0.32, 9.1], "450 to 500": [4.9, 0.369, 4.2, 0.32, 6.6], "500 to 550": [4.5, 0.35, 3.4, 0.28, 4.2], "550 to 600": [3.9, 0.245, 1.9, 0.22, 4.5], "600 to 650": [3.3, 0.181, 1.1, 0.13, 4.0], "650 to 700": [2.5, 0.154, 0.6, 0.1, 3.3], "700 to 750": [2.5, 0.107, 0.4, 0.08, 3.4], "750 to 800": [1.5, 0.06, 0.1, 0.06, 1.6], "800 to 850": [0.8, 0.036, 0.0, 0.03, 1.3], "850 to 900": [0.3, 0.026, 0.0, 0.02, 0.5], "900 to 950": [0.1, 0.026, 0.0, 0.02, 0.1]}}, "dielectric_response": {"method": "Perturbation theory in r²SCAN+rVV10 by our DFT code, on a shifted 2×2×2 mesh, with the ions' part from the harmonic modes at Γ. One soft mode can dominate that part in a cell, so these are medians over every cell.", "known_error": "These weren't themselves checked against measurements. In 356 oxide cells both constants were a median 2% above those of a method in VASP, whose static constant erred by about 25% against measured oxides. That one was 1.6 to 1.8 times too high for five of nine films with much La or Zr, and only 0.4 to 0.6 of the four highest measured constants, those of Nb₂O₅, SrTa₂O₆, LaLuO₃ and a bismuth borate.", "electronic_dielectric_constant": 5.35, "static_dielectric_constant": 25.8, "mean_born_charges_e": {"Al": 2.42, "La": 3.95, "N": -3.19, "O": -2.65, "Y": 3.55}}, "notes_on_the_results": {"remarks": ["1 of the 6 melts showed Bragg peaks at first, and ended amorphous only when cooled again, faster."]}, "run_times": ["r²SCAN+rVV10 relaxation, perturbation theory with a field and Allen–Feldman sums in our DFT code, 6 runs (95 to 104 atoms): 417 to 874 s each on 16 vCPUs (AMD EPYC)."]}